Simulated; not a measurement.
{"formula": "Nb2V3Cr", "space_group": "R-3m", "property": "electric field gradients and quadrupole couplings", "method": {"name": "r²SCAN", "program": "dft", "known_error": "In our tests on 74 crystals, 83 quadrupole couplings of various elements lay typically 10% from the measured ones, and within 25% four times in five, though small ones can be far off."}, "notes": ["The gradients are for atoms at rest. Vzz is the tensor's principal value of largest size. A coupling is the size of eQVzz/h, for the isotope's tabulated quadrupole moment Q (Stone, IAEA, INDC(NDS)-0833, 2021)."], "caution": "Some of these results are doubtful; see the notes after them.", "values": {"sites": {"Nb": {"Vzz_1e21_V_per_m2": -0.49, "asymmetry": 0.0, "Vzz_axis": "along c (towards a neighbouring Nb)", "isotope": "93Nb", "quadrupole_coupling_size_MHz": 3.78, "highest_NQR_line_MHz": 0.63}, "V": {"Vzz_1e21_V_per_m2": 1.56, "asymmetry": 0.29, "isotope": "51V", "quadrupole_coupling_size_MHz": 1.96, "highest_NQR_line_MHz": 0.417}, "Cr": {"Vzz_1e21_V_per_m2": 2.21, "asymmetry": 0.0, "isotope": "53Cr", "quadrupole_coupling_size_MHz": 8.0, "highest_NQR_line_MHz": 4.0}}}, "structure": {"cell": {"a": 5.054, "c": 12.02}, "sites": [["Nb", "6c", 0, 0, 0.375], ["V", "9d", 0.5, 0, 0.5], ["Cr", "3a", 0, 0, 0]], "relaxed_in": "r²SCAN", "starting_structure": "a calculated one from the Alexandria database"}, "ground_state": {"method": "r²SCAN", "program": "dft", "energy_above_hull_meV_per_atom": 0, "magnetic_order": "none"}, "notes_on_the_results": {"notes": ["By Löwdin's projections, Nb's d orbitals hold 4.30 electrons, and dxy + dx²−y² − (dxz + dyz)/2 − dz² is −0.07, with z along the axis of Vzz. These counts move charge from anions to cations, so they compare only between sites with like neighbours, and to about 0.03 electron. A positive imbalance makes Vzz more positive, but uneven p orbitals, which aren't counted, often outweigh it.", "At V and Cr, a coarser mesh of k-points may change the gradient by up to a quarter, or by 0.04 × 10²¹ V/m² where it is small."]}, "run_times": {"this_property": ["r²SCAN single point with electric field gradients (6 atoms, 17×17×17 k-mesh): 13 s on 16 vCPUs (AMD EPYC).", "r²SCAN single point with electric field gradients (6 atoms, 13×13×13 k-mesh): 20 s on 4 vCPUs (AMD EPYC).", "r²SCAN single point (6 atoms, 1,024 k-points): 12 s on 4 vCPUs (AMD EPYC).", "Together these used 5.6 vCPU-minutes."]}}